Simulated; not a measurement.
{"material": "amorphous La₃₁Zr₃₁Y₂₀Ta₁₈ oxide", "nominal_atomic_percent": {"La": 10.93, "O": 64.73, "Ta": 6.35, "Y": 7.05, "Zr": 10.93}, "how_its_cells_were_made": "The learned potential PET-MAD-S 1.6 cooled 6 melts of about 99 atoms (starting temperature 4000 to 4300 K) at 87 to 260 K/ps, with its pressure corrected to DFT's, to 45% of their starting temperature, and then to 300 K in a few ps. VASP, in r²SCAN+rVV10 without spin, then relaxed each glass's atoms and volume at 0 K. Springs kept the hot anions from pairing. So fast a quench leaves more disorder than a real glass has, and the composition may really crystallise or unmix.", "cell": "Number 5 of 6. One cell's values scatter about the glass's.", "atoms_in_the_cell": {"La": 11, "O": 64, "Ta": 6, "Y": 7, "Zr": 11}, "structure": {"method": "A learned potential's quench, last relaxed in r²SCAN+rVV10 by our DFT code.", "cubic_cell_side_angstrom": 11.166, "positions_angstrom": {"La": [[9.88, 5.87, 2.8], [0.44, 3.08, 4.58], [3.75, 2.76, 10.21], [0.2, 9.74, 4.58], [9.28, 6.2, 10.05], [1.8, 6.58, 10.5], [3.54, 8.0, 7.1], [7.83, 7.31, 6.44], [8.88, 1.06, 2.69], [4.46, 3.19, 3.16], [0.19, 3.33, 10.88]], "O": [[10.19, 7.24, 4.96], [1.08, 10.39, 0.95], [3.51, 9.81, 8.55], [9.43, 9.87, 2.42], [7.53, 5.86, 4.49], [10.28, 2.01, 6.67], [9.47, 3.56, 3.58], [2.04, 1.57, 0.27], [6.77, 6.88, 10.34], [0.49, 4.96, 6.13], [10.29, 1.81, 9.34], [8.18, 3.89, 6.52], [6.86, 5.71, 8.0], [3.94, 8.2, 2.91], [5.27, 4.99, 0.05], [0.37, 8.93, 6.85], [4.57, 0.52, 9.98], [6.27, 9.17, 0.42], [4.23, 10.42, 6.14], [6.84, 10.7, 9.61], [0.8, 10.48, 9.1], [10.74, 5.45, 0.52], [10.06, 7.03, 7.71], [9.31, 10.46, 5.19], [0.67, 5.05, 3.33], [2.07, 2.45, 2.83], [5.84, 8.69, 8.22], [3.95, 10.69, 1.31], [5.15, 2.12, 0.95], [4.32, 1.12, 4.35], [5.94, 3.47, 9.46], [4.17, 6.85, 9.59], [1.87, 2.07, 8.45], [5.45, 7.33, 5.87], [11.03, 8.03, 10.3], [6.49, 7.07, 2.12], [7.7, 1.31, 0.32], [6.91, 8.71, 4.1], [1.01, 8.22, 2.37], [2.92, 6.07, 1.22], [4.23, 4.63, 8.01], [5.71, 3.56, 5.13], [1.85, 7.49, 5.26], [2.12, 4.36, 9.98], [9.53, 10.23, 10.71], [9.58, 10.83, 8.0], [6.8, 10.79, 6.66], [7.83, 1.78, 8.17], [6.87, 3.59, 2.56], [11.1, 0.87, 3.58], [9.05, 7.67, 1.17], [1.73, 6.59, 7.87], [2.65, 2.91, 5.79], [2.1, 10.71, 3.23], [6.72, 10.85, 2.42], [7.63, 1.52, 4.73], [8.5, 8.43, 8.91], [10.86, 4.48, 8.71], [2.93, 8.63, 0.21], [1.54, 0.38, 6.11], [10.72, 1.67, 1.25], [4.24, 5.49, 3.68], [8.64, 3.93, 10.1], [4.56, 1.55, 7.37]], "Ta": [[3.31, 1.13, 5.93], [6.87, 8.7, 9.73], [1.19, 1.01, 2.01], [2.71, 9.34, 2.02], [0.33, 6.84, 6.35], [5.47, 5.47, 9.29]], "Y": [[2.29, 6.41, 3.26], [6.93, 3.46, 0.35], [4.78, 7.09, 0.72], [1.95, 4.31, 7.72], [5.94, 10.7, 4.64], [2.59, 10.65, 10.36], [6.07, 3.29, 7.25]], "Zr": [[5.73, 6.76, 3.99], [7.53, 8.86, 2.17], [8.66, 0.64, 9.8], [9.34, 3.35, 8.11], [0.46, 0.87, 7.87], [10.55, 9.12, 0.88], [10.52, 9.08, 8.57], [5.74, 0.23, 0.57], [5.18, 10.83, 8.1], [7.62, 3.75, 4.48], [8.55, 0.61, 6.37]]}}, "density": {"method": "The volume that VASP's r²SCAN+rVV10 gave after the learned potential's quench.", "known_error": "It was 4% from the measured density (root mean square) in 45 oxide glasses and dense films.", "g_per_cm3": 6.28}, "thermal_conductivity": {"method": "Calculated by the harmonic theory of Allen and Feldman, in r²SCAN+rVV10 without spin, by our plane-wave PAW DFT code. That relaxed the cell's atoms again at its volume, to 0.003 eV/Å, and found its force constants by perturbation theory, at 500 eV and Γ. They were interpolated to 4×4×4 wavevectors, with the long-ranged forces of the Born charges. A mode's diffusivity sums its couplings to the others by the heat flux, and we gave that sum's delta function a Gaussian's standard deviation of 1 meV, which is four spacings of the lower half of the modes. The modes have Bose–Einstein statistics, and the structure is frozen at every temperature. Anharmonicity, the long free paths of sound waves, any electrons' heat and a film's interfaces are left out.", "known_error": "It usually reads low, and it failed its check on films. For about 55 bulk oxide glasses at room temperature, it gave a median 0.8 of the measured value, and 0.65 to 1.1 for eight in ten. About a quarter of those were measured as diffusivities, which we multiplied by our own heat capacities. For 19 oxide and nitride films the median was 0.8 too, but that range was 0.5 to 1.6, and it predicted the changes between one laboratory's films no better than assuming none. In–Zn and In–Ga–Zn oxides read 0.45 to 0.75, and no oxide of Hf or Zr could be checked. Other temperatures are nearly unchecked, and the cold values can be much lower still, as Si₃N₄'s was at 100 K.", "at_300_k_w_per_m_k": 0.782, "along_x_y_and_z_at_300_k_w_per_m_k": [0.763, 0.763, 0.818], "by_temperature_w_per_m_k": {"100 K": 0.406, "150 K": 0.555, "200 K": 0.66, "250 K": 0.732, "300 K": 0.782, "400 K": 0.842, "500 K": 0.874, "600 K": 0.893}}, "dielectric_response": {"method": "Perturbation theory in r²SCAN+rVV10 by our DFT code, on a shifted 2×2×2 mesh, with the ions' part from the harmonic modes at Γ. One soft mode can dominate that part in a cell.", "known_error": "These weren't themselves checked against measurements. In 356 oxide cells both constants were a median 2% above those of a method in VASP, whose static constant erred by about 25% against measured oxides. That one was 1.6 to 1.8 times too high for five of nine films with much La or Zr, and only 0.4 to 0.6 of the four highest measured constants, those of Nb₂O₅, SrTa₂O₆, LaLuO₃ and a bismuth borate.", "electronic_dielectric_constant": 4.31, "static_dielectric_constant": 25.5, "mean_born_charges_e": {"La": 4.26, "O": -2.53, "Ta": 5.49, "Y": 3.86, "Zr": 5.01}}, "notes_on_the_results": {"remarks": ["2 of the 6 melts showed Bragg peaks at first, and ended amorphous only when cooled again, faster."]}, "run_times": ["r²SCAN+rVV10 relaxation, perturbation theory with a field and Allen–Feldman sums in our DFT code (99 atoms): 840 s on 16 vCPUs (AMD EPYC)."]}